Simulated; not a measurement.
{"formula": "BaTiSi3O9", "space_group": "P-6c2", "property": "relaxed structure and ground state", "method": {"name": "PBE", "program": "dft", "in_general": "The crystal is relaxed with density functional theory in a plane-wave PAW code, using PBE, a GGA functional, with spin. DFT starts from a learned potential's guess (PET-MAD or PET-OMat) where that lies near the starting structure, and from the starting structure too where the guess goes far. A few collinear magnetic orders are tried wherever a moment survives, and the relaxation keeps the starting symmetry unless such an order lowers it. All this is at 0 K, for perfectly ordered crystals, without zero-point energy, spin–orbit coupling, a Hubbard U or long-range dispersion forces."}, "structure": {"cell": {"a": 6.71, "c": 9.883}, "sites": [["Ba", "2a", 0, 0, 0], ["Ti", "2c", "1/3", "2/3", 0], ["Si", "6k", 0.4482, 0.0445, 0.25], ["O", "6k", 0.4118, 0.272, 0.25], ["O", "12l", 0.0966, 0.4207, 0.1129]], "relaxed_in": "PBE", "starting_structure": "a measured one from the Crystallography Open Database", "before_relaxation": {"space_group": "P-6c2", "cell": {"a": 6.641, "c": 9.759}, "sites": [["Ba", "2a", 0, 0, 0], ["Ti", "2c", "1/3", "2/3", 0], ["Si", "6k", 0.4484, 0.0439, 0.25], ["O", "6k", 0.4132, 0.2726, 0.25], ["O", "12l", 0.0969, 0.4213, 0.1128]]}}, "values": {"volume_Å3_per_atom": 13.76, "density_g_per_cm3": 3.56, "formation_energy_eV_per_atom": -2.935, "band_gap_eV": 3.16, "least_direct_gap_eV": 3.18, "magnetic_order": "none"}, "measured": ["Measured at an unlisted temperature: a = 6.641 Å and c = 9.759 Å (Fischer, Zeitschrift für Kristallographie 129, 222, 1969; COD 9008168). The relaxed volume is 3.4% larger. In the measured cell, the relaxed fractional coordinates put every atom within 0.01 Å of its measured place."], "notes_on_the_results": {"notes": ["Relaxed BaTiSi₃O₉: space group P-6c2, 28 atoms in the primitive cell, 13.76 Å³ per atom, 3.56 g/cm³", "Neighbours: Ba has 12 O (6 at 2.79 and 6 at 3.47 Å). Ti has 6 O at 1.97 Å [TiO₆ octahedron]. Si has 4 O (2 at 1.62, 1 at 1.65 and 1 at 1.66 Å) [SiO₄ tetrahedron, angles 106 to 113°]. O1 has 2 Si at 1.65 and 1.66 Å (132° apart) and 2 Ba at 3.47 Å. O2 has 1 Si at 1.62 Å, 1 Ti at 1.97 Å (Si–O–Ti 137°) and 1 Ba at 2.79 Å. The shortest Si–Si distance is 3.03 Å, Ti–Si 3.34 Å, Ba–Si 3.79 Å and Ba–Ti 3.87 Å.", "Formation energy: −2.935 eV per atom, from bcc Ba (space group Im-3m), hcp Ti (space group P6_3/mmc), Si (space group Fd-3m) and O₂ molecules.", "Magnetism: no moments survive from a start with parallel spins.", "Band gap (PBE): 3.16 eV, indirect, from M to Γ. The least direct gap is 3.18 eV, at M."]}, "run_times": {"this_calculation": ["PBE single point, 2 runs (28 atoms): 16 s (48 k-points, spin-polarised) and 19 s (144 k-points) on 4 vCPUs (AMD EPYC).", "PBE relaxation (28 atoms, 48 k-points, 6 steps): 16 s on 4 vCPUs (AMD EPYC).", "PBE single point with band energies (28 atoms, 48 k-points, bands at 33 k-points): 9 s on 16 vCPUs (AMD EPYC).", "PBE single point with band energies (28 atoms, 48 k-points, bands at 11 k-points): 13 s on 4 vCPUs (AMD EPYC).", "Together these used 6.7 vCPU-minutes."]}}